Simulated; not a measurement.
{"subject": "Diffusion of one Ti adatom on Rh(110)", "series": ["Adatoms on Rh(110), in which the adatom changes", "Ti adatoms on metals' fcc (110) faces, in which the substrate's metal changes"], "substrate": "The cell has Rh₈₄ and one adatom, in 10.69 × 11.34 Å at 90°, and is 23.5 Å high. It was cut from the fcc crystal (a = 3.780 Å in PBEsol), with close-packed rows along x, and its lowest 36 atoms are held. The clean slab was relaxed in each semilocal method, also from one random shake, which found nothing lower by over 0.02 eV. No other reconstruction was tried, whatever the real face does.", "method": {"PBEsol": "Plane-wave PAW in the DFT code, with a cutoff of 420 eV (the middle of a smooth one), 3 × 3 k-points centred on Γ, Gaussian smearing of 0.15 eV extrapolated to zero, and a dipole correction. Sites and saddles were run without spin, unless a test of each found a lower magnetic state. Each site and saddle is converged to 0.03 eV/Å on DFT's own forces, and each saddle's DFT curvature along its path is negative or nearly zero, unless a doubt says otherwise. Forces had an SCF tolerance of 1e-6 eV an atom, which is looser than the default. Each energy had the default, and the program's search for lower electronic states. In a magnetic slab that search keeps the order of the slab's moments.", "r²SCAN+rVV10": "Converged in the same way at its own lattice constant (+0.2%), with a cutoff of 450 eV. Its points began at PBEsol's, and it had no search of its own for other sites or paths.", "RPBE": "Converged in the same way at its own lattice constant (+1.9%), with a cutoff of 420 eV. Its points began at PBEsol's, and it had no search of its own for other sites or paths.", "search": "The learned potential PET-MAD-S v1.6.0 and then PET-OMAD-S v1.0.0, corrected to this case's 26 PBEsol points, proposed the structures. From 7 unlike places it found 2 sites and traced 4 paths between sites, and 5 exchanges with one surface atom, of which DFT followed the lowest if it came within about 0.6 eV of the hops. Every energy here is DFT's, but which sites a saddle joins, and the stability of each point in other directions, rest on that corrected potential.", "left_out": "The energies have no zero-point or thermal part, and no spin–orbit coupling. The cell is neutral, and the surface has no defects but those named."}, "known_errors": ["Against 87 measured barriers on flat faces, mostly of metals, r²SCAN+rVV10's median error is 26% (0.08 eV), more often too high than too low, which misses our mark of 20%. Between cases that share an adatom or a substrate and differ by over 0.1 eV, it has the right order in 169 of 186 pairs, with a mean error of 47% of the mean difference. The measurements have errors too, and those of different laboratories sometimes differ severalfold. On the 67 that all three have, the median errors are 25% in r²SCAN+rVV10, 26% in PBEsol and 19% in RPBE.", "Against 26 measured adsorption energies of metal atoms, nearly all on metals, r²SCAN+rVV10's median error is 26% (0.53 eV; always guessing the measured median gives 15%), and it binds too strongly in 21. That misses our mark of 10%.", "A harder search from other starts, begun on another potential, was made for 24 random cases of this sort. It changed none of 31 barriers by over 0.03 eV, and 2 more had a value in only one of the searches. Rearranged structures are only met by chance, and it met one over 0.1 eV below the usual search's lowest in 1 of those cases. In one its lowest site was 1.6 eV (20%) higher.", "In 15 random cases on flat metals, two more layers with a finer k-mesh and more vacuum changed barriers by a mean of 0.01 eV (2% of their mean size) and at most 0.03 eV, and adsorption energies by a mean of 0.04 eV (1% or less of their mean size) and at most 0.14 eV. In 1 case the larger cell gave no barrier. In one more the two cells' lowest sites were unlike structures, 2.8 eV apart.", "In 11 random cases on flat metals, a wider cell changed barriers by a mean of 0.01 eV (3% of their mean size) and at most 0.07 eV, and adsorption energies by a mean of 0.04 eV (1% of their mean size) and at most 0.11 eV. In one more the two cells' lowest sites were unlike structures, 1.1 eV apart."], "meanings": "An adsorption energy is from the clean slab and the free atom, and is negative where the atom binds. A barrier for hopping is the highest saddle on the lowest route that was found from the adatom's lowest site to a copy of it, less that site's energy. A structure counts as rearranged, and not as a site, if an atom of the slab has left its place, or if the adatom lies over 2 Å below where it would touch the slab from above (by covalent radii). In an exchange the adatom takes a surface atom's place, and that atom becomes the adatom. Its barrier also counts from the lowest site.", "doubts": ["Some of these results are doubtful; see the notes after them."], "energies_eV": {"barrier for hopping, in the easiest direction": {"PBEsol": 0.085, "r²SCAN+rVV10": 0.056, "RPBE": 0.067}, "barrier for hopping, in any other direction": {"PBEsol": 1.246, "r²SCAN+rVV10": 1.204, "RPBE": 1.105}, "barrier for exchange with a surface atom": {"PBEsol": 0.344, "r²SCAN+rVV10": 0.217, "RPBE": 0.23}, "adsorption energy": {"PBEsol": -7.43, "r²SCAN+rVV10": -6.443, "RPBE": -6.2}, "adsorption energy in the rearranged structure": {"PBEsol": -7.708}}, "agreement_between_methods": ["The barrier for hopping spans 0.029 eV among these 3 methods, or 42% of their mean size.", "The adsorption energy spans 1.230 eV among these 3 methods, or 18% of their mean size.", "Of the easiest hop and exchange, the easiest hop is lower in PBEsol, r²SCAN+rVV10 and RPBE.", "They agree on the sign of each energy that more than one of them gives."], "rates_per_second": {"about": "At 25, 100, 250 and 400 °C, for crossing one copy of that saddle from the site that its barrier counts from, by transition-state theory with no tunnelling or recrossing. Every method takes PBEsol's prefactors, which treat the adatom alone, on a held slab, as a quantum harmonic oscillator. The prefactors haven't been checked against measurements, and an error of 0.1 eV in a barrier changes a rate 49-fold at 25 °C and 5.6-fold at 400 °C.", "hopping, in the easiest direction": {"prefactor": "1.5e12, 1.5e12, 1.5e12, 1.5e12 (from vibrations of 2.0, 4.0 and 7.9 THz at the site, and 5.8 and 7.1 THz across the saddle)", "note": "The barrier is under 3 kT from 25 °C in r²SCAN+rVV10 and RPBE, and from 100 °C in PBEsol. The motion is then no longer by separate hops, and the rate is only a scale.", "PBEsol": "5.6e10, 1.1e11, 2.3e11, 3.6e11", "r²SCAN+rVV10": "1.7e11, 2.7e11, 4.4e11, 5.9e11", "RPBE": "1.1e11, 1.9e11, 3.5e11, 4.8e11", "fastest_over_slowest": "3.1, 2.5, 1.9, 1.6"}, "hopping, in any other direction": {"prefactor": "1.2e12, 1.2e12, 1.2e12, 1.2e12 (from vibrations of 2.0, 4.0 and 7.9 THz at the site, and 5.6 and 9.4 THz across the saddle)", "PBEsol": "1.0e-9, 1.8e-5, 1.2e0, 5.6e2", "r²SCAN+rVV10": "5.2e-9, 6.5e-5, 3.0e0, 1.2e3", "RPBE": "2.4e-7, 1.4e-3, 2.7e1, 6.4e3", "fastest_over_slowest": "2.4e2, 80, 23, 11"}, "exchange with a surface atom": {"prefactor": "1.5e12, 1.5e12, 1.5e12, 1.5e12 (assumed to be that for hopping in the easiest direction, so these rates may be tenfold off or more)", "PBEsol": "2.4e6, 3.5e7, 7.5e8, 4.1e9", "r²SCAN+rVV10": "3.3e8, 1.8e9, 1.2e10, 3.6e10", "RPBE": "2.0e8, 1.2e9, 9.4e9, 2.9e10", "fastest_over_slowest": "1.4e2, 52, 17, 8.9"}}, "routes_in_PBEsol": {"barrier for hopping, in the easiest direction": "The route runs along the close-packed rows. On the corrected potential the route has 2 moves, of 1.4 and 1.3 Å, and advances by (-2.7, 0.0) Å.", "barrier for hopping, in any other direction": "The route runs across the close-packed rows. On the corrected potential the route has 1 move, of 3.8 Å, and advances by (0.0, 3.8) Å.", "barrier for exchange with a surface atom": "On the corrected potential the Rh atom that is pushed out ends 4.5 Å from where the adatom was, across the close-packed rows."}, "sites_and_saddles_in_PBEsol": {"lowest site": {"place": "a hollow of the trough", "nearest_neighbours_A": "1 Rh at 2.38, 3 Rh at 2.52, 1 Rh at 2.53", "height_over_the_clean_slab's_outermost_atom_A": 1.13, "most_displaced_atom_of_the_slab": "Rh, by 0.08 Å", "adatom's_Bader_charge_e": 1.2, "adatom's_Hirshfeld_moment_muB": 0.0, "change_in_the_work_function_eV": -0.36, "atoms_around_the_adatom_A": "Ti 0.00 0.00 0.00; Rh -0.01 0.00 -2.38; Rh 1.34 -1.85 -1.07; Rh 1.34 1.85 -1.07; Rh -1.35 -1.85 -1.07; Rh -1.35 1.85 -1.07; Rh 2.68 0.00 -2.31; Rh -2.69 0.00 -2.31"}, "saddle of the hop in the easiest direction": {"energy_over_the_lowest_site_eV": 0.085, "place": "0.4 Å from a long bridge, in the trough", "nearest_neighbours_A": "2 Rh at 2.27, 1 Rh at 2.43", "height_over_the_clean_slab's_outermost_atom_A": 1.03, "most_displaced_atom_of_the_slab": "Rh, by 0.15 Å", "adatom's_Bader_charge_e": 1.2, "adatom's_Hirshfeld_moment_muB": 0.0, "change_in_the_work_function_eV": -0.36, "adatom's_rough_share_of_the_motion_along_the_path": 0.85, "atoms_around_the_adatom_A": "Ti 0.00 0.00 0.00; Rh -0.42 -2.02 -0.96; Rh -0.42 2.02 -0.96; Rh 0.97 0.00 -2.23; Rh -1.75 0.00 -2.18; Rh 2.27 -1.89 -0.99; Rh 2.27 1.89 -0.99; Rh -3.10 -1.91 -1.00; Rh -3.10 1.91 -1.00; Rh -0.41 -1.90 -3.61; Rh -0.41 1.90 -3.61"}, "saddle of the hop in another direction": {"energy_over_the_lowest_site_eV": 1.246, "place": "a short bridge, on a row", "nearest_neighbours_A": "2 Rh at 2.14", "height_over_the_clean_slab's_outermost_atom_A": 1.64, "most_displaced_atom_of_the_slab": "Rh, by 0.11 Å", "adatom's_Bader_charge_e": 1.04, "adatom's_Hirshfeld_moment_muB": 0.0, "change_in_the_work_function_eV": -0.74, "adatom's_rough_share_of_the_motion_along_the_path": 0.98, "atoms_around_the_adatom_A": "Ti 0.00 0.00 0.00; Rh -1.44 0.00 -1.59; Rh 1.44 0.00 -1.59; Rh 0.00 -1.88 -2.81; Rh 0.00 1.88 -2.81; Rh -1.33 -3.78 -1.63; Rh 1.34 -3.78 -1.63; Rh -1.33 3.78 -1.63; Rh 1.34 3.78 -1.63; Rh -2.69 -1.91 -2.84; Rh -2.69 1.91 -2.84; Rh 2.69 -1.91 -2.84; Rh 2.69 1.91 -2.84; Rh -4.04 0.00 -1.63; Rh 4.04 0.00 -1.63"}, "saddle of the exchange": {"energy_over_the_lowest_site_eV": 0.344, "nearest_neighbours_A": "1 Rh at 2.18, 2 Rh at 2.43, 1 Rh at 2.51", "height_over_the_clean_slab's_outermost_atom_A": 0.74, "most_displaced_atom_of_the_slab": "Rh, by 0.94 Å, with its neighbours 1 Ti at 2.18 Å", "adatom's_Bader_charge_e": 1.23, "adatom's_Hirshfeld_moment_muB": 0.0, "change_in_the_work_function_eV": -0.17, "adatom's_rough_share_of_the_motion_along_the_path": 0.28, "atoms_around_the_adatom_A": "Ti 0.00 0.00 0.00; Rh 0.00 -2.18 -0.18; Rh -1.36 0.46 -1.96; Rh 1.37 0.46 -1.96; Rh 0.00 2.41 -0.71; Rh -2.64 -1.44 -0.71; Rh 2.64 -1.44 -0.71; Rh 0.00 -1.42 -3.27; Rh -2.67 2.36 -0.72; Rh 2.67 2.36 -0.72; Rh 0.00 2.37 -3.32; Rh -1.37 -3.33 -2.01; Rh 1.37 -3.33 -2.01"}, "end of the exchange": {"nearest_neighbours_A": "1 Rh at 2.38, 1 Rh at 2.53, 1 Rh at 2.62, 1 Rh at 2.64, 2 Rh at 2.67, 1 Rh at 2.68, 1 Rh at 2.77", "height_over_the_clean_slab's_outermost_atom_A": 0.09, "most_displaced_atom_of_the_slab": "Rh, by 2.47 Å, with its neighbours 1 Ti at 2.38, 1 Rh at 2.53, 1 Rh at 2.60, 1 Rh at 2.63 Å", "place": "in the place of the atom that it pushed out", "adatom's_Bader_charge_e": 1.35, "adatom's_Hirshfeld_moment_muB": 0.0, "change_in_the_work_function_eV": -0.14, "atoms_around_the_adatom_A": "Ti 0.00 0.00 0.00; Rh 1.25 -1.66 1.17; Rh -1.30 -1.76 -1.28; Rh 1.36 -1.78 -1.36; Rh 0.03 0.10 -2.64; Rh -1.30 1.96 -1.27; Rh 1.36 1.94 -1.25; Rh -2.67 0.10 -0.09; Rh 2.76 0.06 -0.06; Rh 0.04 -3.64 -0.06; Rh -2.64 0.10 -2.66; Rh 2.71 0.10 -2.67; Rh 0.03 3.87 -0.09"}, "other site 1": {"energy_over_the_lowest_site_eV": 0.078, "place": "a long bridge, in the trough", "nearest_neighbours_A": "2 Rh at 2.26, 1 Rh at 2.50, 1 Rh at 2.54", "height_over_the_clean_slab's_outermost_atom_A": 0.97, "most_displaced_atom_of_the_slab": "Rh, by 0.20 Å", "adatom's_Bader_charge_e": 1.19, "adatom's_Hirshfeld_moment_muB": 0.0, "change_in_the_work_function_eV": -0.34, "atoms_around_the_adatom_A": "Ti 0.00 0.00 0.00; Rh -0.06 2.07 -0.89; Rh -0.06 -2.08 -0.89; Rh 1.31 0.00 -2.13; Rh -1.40 0.00 -2.12; Rh 2.63 -1.91 -0.93; Rh 2.63 1.91 -0.93; Rh -2.74 -1.91 -0.93; Rh -2.74 1.91 -0.93; Rh -0.05 -1.90 -3.54; Rh -0.05 1.90 -3.54"}}, "clean_surface": {"work_function_eV": {"PBEsol": 4.78, "r²SCAN+rVV10": 4.71, "RPBE": 4.5}, "top_layer's_d_band_centre_from_the_Fermi_level_eV": {"PBEsol": {"Rh": -1.75}}, "largest_Hirshfeld_moment_of_an_atom_muB": {"PBEsol": 0.0, "r²SCAN+rVV10": 0.97, "RPBE": 0.0}}, "free_atom": {"moment_muB": {"PBEsol": 4.0, "r²SCAN+rVV10": 4.0, "RPBE": 3.7}, "note": "Each is that method's lowest state, while the real atom has 2 unpaired electrons (by ASE's table)."}, "notes_on_the_results": {"doubts": ["The search met a structure in which the atom has gone beneath the surface, or displaced or reacted with its atoms, and which is 0.28 eV lower in PBEsol. So any barriers are those of a metastable adatom. In PBEsol that structure is the exchange's end.", "The clean slab is magnetic in r²SCAN+rVV10 (up to 0.97 μB on an atom), but not in PBEsol and RPBE. That magnetism may be an error of the functional, which its values then carry."]}, "run_times": ["r²SCAN+rVV10 relaxation of a bulk metal in the DFT code (1 atoms): 9 s on 8 vCPUs (AMD EPYC).", "r²SCAN+rVV10 relaxation of a clean slab (84 atoms): 2,043 s on 16 vCPUs (AMD EPYC).", "PBEsol relaxation of a bulk metal in the DFT code (1 atoms): 8 s on 8 vCPUs (AMD EPYC).", "PBEsol relaxation of a clean slab, 2 runs (84 atoms): 88 to 456 s each on 16 vCPUs (AMD EPYC).", "search for sites and paths on the learned potential PET-MAD-S v1.6.0 (85 atoms): 322 s on 8 vCPUs (AMD EPYC).", "PBEsol single points that steer the search in the DFT code, 5 runs (85 atoms): 12 to 17 s each on one H100.", "search for sites and paths on the learned potential PET-OMAD-S v1.0.0, corrected to the DFT points so far, 3 runs (85 atoms): 209 to 289 s each on 8 vCPUs (AMD EPYC, Intel Xeon).", "PBEsol points that settle a minimum, and its search for lower states, in the DFT code, 3 runs (85 atoms): 34 to 49 s each on one H100.", "PBEsol points that settle a saddle, and its search for lower states, in the DFT code, 4 runs (85 atoms): 39 to 62 s each on one H100.", "PBEsol single point of a clean slab, with the search for lower states, in the DFT code (84 atoms): 378 s on 16 vCPUs (AMD EPYC).", "PBEsol states of a free atom in the DFT code (1 atoms): 24 s on 8 vCPUs (AMD EPYC).", "PBEsol single points for the adatom's vibrations in the DFT code, 3 runs (85 atoms): 22 to 33 s each on one H100.", "r²SCAN+rVV10 single point of a clean slab, with the search for lower states, in the DFT code (84 atoms): 506 s on 16 vCPUs (AMD EPYC).", "r²SCAN+rVV10 states of a free atom in the DFT code (1 atoms): 146 s on 8 vCPUs (AMD EPYC).", "r²SCAN+rVV10 points that settle a minimum, and its search for lower states, in the DFT code, 2 runs (85 atoms): 47 to 66 s each on one H100.", "r²SCAN+rVV10 points that settle a saddle, and its search for lower states, in the DFT code, 4 runs (85 atoms): 55 to 73 s each on one H100.", "RPBE relaxation of a bulk metal in the DFT code (1 atoms): 8 s on 8 vCPUs (AMD EPYC).", "RPBE relaxation of a clean slab, 2 runs (84 atoms): 84 to 387 s each on 16 vCPUs (AMD EPYC).", "RPBE single point of a clean slab, with the search for lower states, in the DFT code (84 atoms): 395 s on 16 vCPUs (AMD EPYC).", "RPBE states of a free atom in the DFT code (1 atoms): 65 s on 8 vCPUs (AMD EPYC).", "RPBE points that settle a minimum, and its search for lower states, in the DFT code, 2 runs (85 atoms): 45 to 48 s each on one H100.", "RPBE points that settle a saddle, and its search for lower states, in the DFT code, 4 runs (85 atoms): 36 to 46 s each on one H100."]}